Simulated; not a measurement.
{"formula": "Zr3Pd12Al", "space_group": "P4/mmm", "property": "Bader charges", "method": {"name": "r²SCAN, with Bader's analysis of the density", "program": "our DFT code", "known_error": "In our tests on over 100 crystals, our DFT code's and VASP's mean charges of an element differed by 0.01 e in the median, and by about 0.3 e at most, in perchlorates, where our DFT code's match a calculation with all the electrons."}, "notes": ["Sites are numbered by element in the order of the structure's list, and are given only where an element's atoms differ by 0.05 e or more.", "A Bader charge is not an oxidation state: in a salt it's usually smaller, and in an alloy it also counts how the atoms share the space.", "Our own script averages the atoms' charges, and gives any maximum of the density on a bond between two like atoms of a non-metal or metalloid to those atoms.", "Electrons between the atoms, as in an electride, count as an atom's unless the density has a maximum there."], "values": {"mean_charges_e": {"Zr": 1.81, "Pd": -0.59, "Al": 1.6}, "charges_of_unlike_sites_e": {"Pd1": -0.6, "Pd2": -0.51, "Pd3": -0.59, "Pd4": -0.58, "Pd5": -0.6}, "mean_basin_volumes_Å3": {"Zr": 12.4, "Pd": 17.0, "Al": 8.2}}, "structure": {"cell": {"a": 3.978, "c": 15.786}, "sites": [["Zr", "1a", 0, 0, 0], ["Zr", "2g", 0, 0, 0.2576], ["Pd", "1c", 0.5, 0.5, 0], ["Pd", "1d", 0.5, 0.5, 0.5], ["Pd", "2h", 0.5, 0.5, 0.2529], ["Pd", "4i", 0, 0.5, 0.1264], ["Pd", "4i", 0, 0.5, 0.3802], ["Al", "1b", 0, 0, 0.5]], "relaxed_in": "r²SCAN", "starting_structure": "a calculated one from the Alexandria database"}, "ground_state": {"method": "r²SCAN", "program": "our DFT code", "energy_above_hull_meV_per_atom": 0, "magnetic_order": "none"}, "run_times": {"this_property": ["Our DFT code, r²SCAN single point with Bader charges (16 atoms, 864 k-points): 19 s on 16 vCPUs (AMD EPYC)."]}}